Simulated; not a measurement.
{"formula": "GaSeI", "space_group": "Pca2_1", "property": "refractive index and optical absorption", "method": {"name": "r²SCAN+rVV10 by independent particles, moved to HSE06's gap, without excitons, local fields, phonons or spin–orbit coupling", "program": "dft", "known_error": "In our tests on 54 crystals with direct gaps over 1.2 eV, it missed the refractive index measured below the gap by 3% on average, while Abbe numbers were about a quarter too high, and absorption near the edge was often only half the measured."}, "notes": ["Local fields would lower the index and the absorption most for light polarised perpendicular to its layers. In our tests on four layered semiconductors, that index less the one within the layers was 0.2 to 0.6 too high, so a large birefringence may be half the real one, and a small one many times too small or of the wrong sign. If p, d or f levels of I form a band edge, spin–orbit coupling mixes them, which can shrink the spread between polarisations.", "The onsets share the error of HSE06's gap. In our tests on 150 semiconductors to which it gave 1 to 4 eV, HSE06 missed the measured gap by 0.3 eV on average, and was up to about 1 eV too narrow in ionic ones.", "The remaining notes are on the crystal's structure and ground state.", "The gap in r²SCAN+rVV10 is typically 20 to 30% too narrow, by our tests.", "With spin–orbit coupling a gap in r²SCAN+rVV10 is usually too narrow, so it needn't be nearer the real one than the gap without."], "caution": "Some of these results are doubtful; see the notes after them.", "values": {"refractive_index_at_long_wavelengths": 2.35, "electronic_permittivity": 5.51, "refractive_index_at_589_nm": 2.5, "refractive_index_at_589_nm_by_polarisation": {"along a": 2.43, "along b": 2.54, "along c": 2.54}, "birefringence_at_long_wavelengths": 0.094, "birefringence_at_589_nm": 0.107, "abbe_number": 10, "onset_of_direct_absorption_at_1_per_μm_eV": 2.97, "onset_above_band_gap_eV": 0.04, "onset_of_direct_absorption_at_10_per_μm_eV": 3.34, "direct_absorption_at_589_nm_per_μm": 0, "efficiency_of_an_ideal_solar_cell_0.5_μm_thick_by_direct_absorption_percent": 4.9}, "structure": {"cell": {"a": 6.697, "b": 8.971, "c": 6.379}, "sites": [["Ga", "4a", 0.0895, 0.1119, 0], ["Se", "4a", 0.0621, 0.1196, 0.3848], ["I", "4a", 0.0455, 0.644, 0.375]], "relaxed_in": "r²SCAN+rVV10", "starting_structure": "a calculated one, made by putting other elements into a structure from the Materials Project or the Crystallography Open Database and relaxing it with the learned potential PET-OMat"}, "ground_state": {"method": "r²SCAN+rVV10", "program": "dft", "energy_above_hull_meV_per_atom": 0, "magnetic_order": "none"}, "notes_on_the_results": {"notes": ["Every transition is moved up by 0.55 eV, which makes the least direct gap 2.93 eV, as in HSE06. That is also its band gap.", "The transition across r²SCAN+rVV10's least direct gap, at Γ, is allowed: its Kane energy 2|p|²/m is 3.05 eV, as a mean over polarisations (0.00 along a, 0.00 along b and 9.2 along c). Another strong transition lies only 0.09 eV higher, and isn't counted.", "Some polarisation reaches 1 per μm at 2.93 eV, and at 3.28 eV all of them do, a spread of 0.35 eV. By axis, it is first reached at 3.03 eV along a, 3.28 eV along b and 2.93 eV along c.", "Up to 10 eV, the mean ε₂, smoothed by 0.1 eV, has peaks of 5.5 at 4.2 eV, 8.0 at 5.6 eV and 7.4 at 6.8 eV.", "Sunlight (AM1.5G) offers 2.2 mA/cm² above the band gap of 2.93 eV, of which a film 500 nm thick on a mirror, with no reflection at its front, absorbs 2.0. With only the radiative loss of a perfect absorber with that gap, a film's efficiency would be 4.9%.", "Spin–orbit coupling, which is left out, narrows the least direct gap by 0.29 eV, and may move the onsets by as much. The Abbe number would be lower, with the edge so near to blue light."]}, "run_times": {"this_property": ["HSE06 single point with band energies (12 atoms, 24 k-points, bands at 6 k-points): 86 s on 16 vCPUs (Intel Xeon).", "r²SCAN+rVV10 single point with independent-particle optics (12 atoms, 54 k-points, 159 bands, k·p interpolation between the k-points): 2.7 min on 4 vCPUs (Intel Xeon).", "r²SCAN+rVV10 single point with independent-particle optics (12 atoms, 54 k-points, 1 k-point for the optics, 24 empty bands): 58 s on 4 vCPUs (Intel Xeon).", "Together these used 38 vCPU-minutes."]}}